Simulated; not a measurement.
{"formula": "CoIr2", "space_group": "Cm", "property": "magnetic ground state among collinear orders", "method": {"name": "r²SCAN", "program": "dft", "known_error": "On metals of V to Ni other than oxides and halides in our tests, it told rightly whether a magnet has a net moment or is an antiferromagnet in 82 of 96, made strong magnets' net moments 14% too large on average, and gave moments to 13 of 22 that have no magnetic order. Its competing phases and elements may have used one too. Put on one zero, their energies agreed within 0.13 meV per atom in nine of ten, but about one magnetic run in fifty ended in another state."}, "notes": ["The moments are spins alone, and a site's is that within a sphere whose radius is about 0.4 of its atom's shortest bond.", "A label such as Co1 counts that element's sites, in the structure's order.", "The values with spin–orbit coupling rest on a further run, with no atom moved and the spins started along c. All the others leave it out.", "Moments that are too large can reverse the polarisation's sign, as they do in iron.", "r²SCAN puts the magnetic metals Cr, Fe and Co too low in energy beside many of their compounds, so one that has been made can seem unstable, most of all where that element is among its competing phases.", "In our tests r²SCAN made most magnetic metals' net moments too large, a few by over half. A weak moment can be several times too large, and even a large one may not be real."], "caution": "Some of these results are doubtful; see the notes after them.", "structure": {"cell": {"a": 9.701, "b": 2.691, "c": 6.326, "beta": 103.87}, "sites": [["Co", "2a", 0, 0, 0], ["Co", "2a", 0.3375, 0, 0.6791], ["Ir", "2a", 0.0577, 0, 0.6238], ["Ir", "2a", 0.3924, 0, 0.284], ["Ir", "2a", 0.6686, 0, 0.3386], ["Ir", "2a", 0.7258, 0, 0.9492]], "relaxed_in": "r²SCAN", "starting_structure": "a calculated one from the Alexandria database"}, "values": {"magnetic_order": "ferromagnetic", "kind_of_order_is_decided_in_this_method": true, "net_moment_μB_per_formula_unit": 2.76, "magnetisation_T": 0.8, "site_moments_μB": {"Co1": 2.2, "Co2": 2.14, "Ir1": 0.36, "Ir2": 0.29, "Ir3": 0.32, "Ir4": 0.48}, "spin_polarisation_at_fermi_level_percent": -18, "with_spin_orbit": {"sizes_of_spin_moments_μB": {"Co": 2.15, "Ir": {"from": 0.28, "to": 0.46}}, "net_spin_moment_μB_per_formula_unit": 2.73}, "without_it_on_the_same_k_points": {"sizes_of_spin_moments_μB": {"Co": 2.17, "Ir": {"from": 0.3, "to": 0.49}}, "net_spin_moment_μB_per_formula_unit": 2.8}, "list_of_orders": [{"order": "parallel spins", "energy_meV_per_magnetic_atom": 0}, {"order": "spins opposed in none of the Co1–Co2 pairs at 2.62 Å, none at 4.25 Å and all at 4.74 Å", "energy_meV_per_magnetic_atom": 25}, {"order": "spins opposed in none of the Co1–Co2 pairs at 2.62 Å, all at 4.25 Å and all at 4.74 Å", "energy_meV_per_magnetic_atom": 44}, {"order": "spins opposed in none of the Co1–Co2 pairs at 2.62 Å, all at 4.25 Å and none at 4.74 Å", "energy_meV_per_magnetic_atom": 66}, {"order": "spins opposed in all of the Co1–Co2 pairs at 2.62 Å, none at 4.25 Å and none at 4.74 Å", "energy_meV_per_magnetic_atom": 140}]}, "ground_state": {"method": "r²SCAN", "program": "dft", "energy_above_hull_meV_per_atom": 17}, "notes_on_the_results": {"notes": ["By their coarse meshes of k-points, the list's energies can be several meV off.", "The polarisation is averaged over about 0.1 eV, and is negative since it favours the minority spin.", "This is the lowest state found from 15 collinear starts. The list's distances and energies, per Co, are from rougher runs with fewer k-points, on the structure relaxed from parallel spins. With the two compared states relaxed and with the full k-points, the best other state lies 23 meV per Co higher. The list leaves out further states, from +124 up."]}}